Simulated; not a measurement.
{"formula": "Mn3Ge", "space_group": "P6_3/mmc", "property": "core-level shift in X-ray photoemission", "of": {"line": "Mn 2p", "reference": "ferromagnetic MnP, in space group 62"}, "method": {"name": "r²SCAN without spin–orbit coupling, with a core electron lifted to the Fermi level on one atom in a supercell of 48 atoms, and the valence electrons relaxed (ΔSCF). Our own script subtracts the reference crystal's result", "program": "VASP 6.6.1", "known_error": "Our only tests on magnets were ten lines of Fe, Co, Ni, NiO, Co₃Sn₂S₂, CuBi₂O₄ and VN (to which r²SCAN gives moments), of which divalent Cu's lay 1.5 eV below the measured one, and the others from 0.7 below to 0.4 above, while in ionic oxides without moments most lines were about 1 eV too high."}, "notes": ["A positive shift is a higher binding energy than the reference's. The initial-state part is from the level's depth in the ground state, and the screening part is positive where the hole is screened less well than in the reference. Satellites, vibrations and surfaces are left out.", "The level's depth is from the crystal's own cell, and the screening part from two runs of the supercell with the same settings, with the hole and without. There the hole's atom is a species of its own, and the others may have softer PAW files.", "The reference was calculated at its measured structure.", "The remaining notes are on the crystal's structure and ground state.", "A real form can lie above another if it is made at high pressure or temperature. DFT can also misrank two forms, as r²SCAN puts rutile above anatase, and hcp Co above bcc.", "r²SCAN can give a metal moments that are too large, or that the real one lacks, and can choose the wrong order.", "r²SCAN's large moments on Mn made several metals' volumes over 5% too large in our tests."], "caution": "The crystal's structure or ground state is in some doubt; see the notes after the results.", "values": {"binding_energy_from_the_fermi_level_eV": 638.58, "binding_energy_shift_eV": -0.12, "initial_state_part_eV": -0.24, "screening_part_eV": 0.13, "counted_from": "the Fermi level", "reference_counted_from": "the Fermi level"}, "structure": {"cell": {"a": 5.35, "c": 4.41}, "sites": [["Mn", "6h", 0.8339, 0.6678, 0.25], ["Ge", "2c", "1/3", "2/3", 0.25]], "relaxed_in": "r²SCAN", "starting_structure": "a calculated one from the Materials Project"}, "ground_state": {"method": "r²SCAN", "program": "our DFT code", "energy_above_hull_meV_per_atom": 36, "magnetic_order": "ferrimagnetic"}, "notes_on_the_results": {"notes": ["The spins were started in the crystal's ferrimagnetic order. The calculated moment on Mn, if it is real, would split the line into a multiplet. That is left out, since the level is averaged over both spins, so a spectrum's tallest peak may lie elsewhere. The hole changes its atom's valence moment from 3.2 to 2.4 μB. A real line then has satellites, and this is the energy of its best screened part.", "In the reference, the hole changes its atom's moment from 1.9 to 0.3 μB, which is part of the screening there.", "The remaining notes are on the crystal's structure and ground state.", "Another structure of this formula, one from our own calculations in space group I4/mmm, lies 29 meV per atom below the crystal.", "A non-collinear magnetic order, of which none was calculated, is likely to be lower.", "In its magnetic order, a distortion strains the crystal by up to 0.6% and shifts atoms by up to 0.06 Å, which is averaged out in the structure that is given."]}, "run_times": {"this_property": ["VASP, r²SCAN ground state with its core levels, 2 runs (8 atoms, spin-polarised): 4.5 min (896 k-points) and 8.4 min (864 k-points) on 16 vCPUs.", "VASP, r²SCAN ΔSCF core-level binding energy from a ground state and a core-hole run, 2 runs (spin-polarised): 32 min (48 atoms, 36 k-points) and 39 min (32 atoms, 4×4×4 k-mesh) on 16 vCPUs.", "Together these used 22 vCPU-hours.", "Its runs, timed or not, include those on its reference."]}}